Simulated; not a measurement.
{"formula": "YbTe", "space_group": "Fm-3m", "property": "the elastic constants, and the bulk, shear and Young's moduli", "method": {"name": "small strains, starting from the crystal as relaxed in r²SCAN+D3", "program": "our DFT code", "run_in": "r²SCAN+D3", "as_run": ["Our DFT code strained the relaxed crystal, in r²SCAN+D3."], "in_general": "The cell is strained slightly along each independent direction, its atoms are relaxed, and the elastic constants are read from the stresses, in the ground state's own method and magnetic order. The moduli are Hill's means for a dense polycrystal at 0 K. They say how a perfect crystal gives at first, and nothing of when it yields or breaks. Our DFT code, VASP or ABINIT gives the forces and stresses, and our own scripts fit the constants to them. Outside our DFT code they also relax the atoms, and they correct VASP's stress for its cutoff."}, "notes": ["Our DFT code strained the relaxed crystal, in r²SCAN+D3."], "structure": {"cell": {"a": 6.223}, "sites": [["Yb", "4a", 0, 0, 0], ["Te", "4b", 0.5, 0.5, 0.5]], "relaxed_in": "r²SCAN+D3", "starting_structure": "a measured one from the Crystallography Open Database"}, "values": {"bulk_modulus_in_GPa": 45, "shear_modulus_in_GPa": 33, "Young's_modulus_in_GPa": 79}, "notes_on_the_results": {"notes": ["Elastic constants in GPa (atoms relaxed under strains of about 2%): C₁₁ = 121, C₁₂ = 6.4, C₄₄ = 22.4.", "A polycrystal, by Hill's mean: bulk modulus 44.5 GPa, shear modulus 33.0 GPa, Young's modulus 79.3 GPa, Poisson's ratio 0.20."]}, "run_times": {"this_calculation": ["Our DFT code, r²SCAN+D3 relaxation in a fixed cell for the elastic constants, 2 runs (2 atoms, 19×19×19 k-mesh, 1 step): 17 s each on 16 vCPUs (Intel Xeon)."]}}